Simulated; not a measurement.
{"formula": "MgCo4Zn8", "space_group": "I4/mmm", "property": "orbital make-up of the electronic states", "method": {"name": "r²SCAN, with Löwdin's projections of the states", "program": "our DFT code", "known_error": "In our tests on 61 crystals, our DFT code and VASP agreed within 0.05 eV on a centre and 1 point on a share nine times in ten, but another choice of orbitals often changes a share by 10 to 60% of itself, and typically moves a centre by 0.1 eV, or by 0.3 for an early metal's d and 0.7 for a metal's p."}, "notes": ["Our DFT code projects the states on free atoms' orbitals, made orthogonal by Löwdin's method, and our own script averages over energy, so counts and shares are approximate.", "A shell's centre is the mean energy of the middle 80% of its filled states, over all its element's atoms, and its marks are the means around their 10% and 90% points. Its count includes its share of the bonds, so a formally empty shell has one too.", "In our tests against measurement (in arXiv:1505.05245 and arXiv:2007.11150), r²SCAN put the d states of Zn and Cd 1.6 to 3.2 eV too high.", "Energies are from the Fermi level, and states are counted down to −12 eV, or −17 for Zn 3d. A shell may have gaps between its marks, so its centre is a mean and needn't be a level. Weight in a distant band can pull a mark far out, and the centre too.", "Densities of states are of both spins, and are converged to about 5%, except beside narrow peaks and in dips. Those at the Fermi level are averaged over about 0.1 eV, so beside a steep edge they take in its tail.", "The remaining notes are on the crystal's structure and ground state.", "r²SCAN puts the magnetic metals Cr, Fe and Co too low in energy beside many of their compounds, so one that has been made can seem unstable, most of all where that element is among its competing phases.", "r²SCAN can give a metal moments that are too large, or that the real one lacks, and can choose the wrong order."], "caution": "Some of these results are doubtful; see the notes after them.", "values": {"filled_shells": {"Co 3d": {"electrons_per_atom": 8.0, "centre_eV": -2.24, "lower_mark_eV": -4.1, "upper_mark_eV": -0.8}, "Zn 3d": {"electrons_per_atom": 10.0, "centre_eV": -7.54, "lower_mark_eV": -8.0, "upper_mark_eV": -7.0}}, "states_at_the_fermi_level_per_eV_per_atom": 0.29, "mean_states_per_eV_per_atom_in_ranges_from_the_fermi_level": {"−1.5 to 0 eV": 0.67, "−0.3 to 0 eV": 0.27, "0 to 0.3 eV": 0.34, "0 to 1.5 eV": 0.47}, "shares_at_the_fermi_level_percent": {"Co 3d": 42, "Zn 3d": 1, "the rest": 57}, "states_at_the_fermi_level_per_eV_per_atom_of_its_element": {"Co 3d": 0.39, "Zn 3d": 0.007}}, "structure": {"cell": {"a": 8.515, "c": 4.893}, "sites": [["Mg", "2a", 0, 0, 0], ["Co", "8f", 0.25, 0.25, 0.25], ["Zn", "8i", 0.3286, 0, 0], ["Zn", "8j", 0.2764, 0.5, 0]], "relaxed_in": "r²SCAN", "starting_structure": "a calculated one from the Alexandria database"}, "ground_state": {"method": "r²SCAN", "program": "our DFT code", "energy_above_hull_meV_per_atom": 32, "magnetic_order": "ferromagnetic", "kind_of_order_is_decided_in_this_method": false}, "notes_on_the_results": {"notes": ["Within 1.5 eV of the Fermi level the density of states, per eV and atom and averaged over about 0.1 eV, is highest (1.01) at −1.20 eV. Within 1.5 eV of the Fermi level it is lowest (0.27) at −0.20 eV.", "The rest of the states lies in shells that aren't named, such as most elements' outer s, or in no orbital, as between the atoms. At the Fermi level it is so large that the named shells are a poor description. Most metals' empty p shells aren't projected on, so their neighbours' counts and shares take in part of that weight.", "The remaining notes are on the crystal's structure and ground state.", "The magnetic order is undecided, since the lowest states are too close to rank with confidence."]}, "run_times": {"this_property": ["Our DFT code, r²SCAN single point with density of states (13 atoms, 9×9×9 k-mesh, 16×16×16 k-mesh for the density of states, spin-polarised): 90 s on 16 vCPUs (AMD EPYC)."]}}